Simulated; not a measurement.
{"formula": "Ba2MgBiSb", "space_group": "Cmc2_1", "property": "point defect", "of": {"defect": "Bi on Sb's site"}, "method": {"name": "DD-RSH-CAM supercell at one k-point, with the atoms held where r²SCAN+rVV10 left them after a search in PBEsol, and corrected for its size", "program": "VASP 6.6.1, with our DFT code for the band gap and the permittivities, and pydefect 0.10.1 for the correction"}, "notes": ["Charges from +2 to −2 were calculated, in a supercell of 50 atoms whose images lie 12.8 Å apart. There, at one mean-value k-point, away from Γ, VASP relaxed 15 defect structures with PBEsol, and then, with r²SCAN+rVV10, the best at each charge that the defect held. A relaxation stops, often at its first step in the second functional, once it is predicted to gain under 4 meV more in the first or 8 meV in the second, and that gain is counted. One that runs out of steps may have up to 50 meV left. The size correction (after Kumagai and Oba) uses a static permittivity of 15.3 to 15.9 by axis.", "An electron that might trap itself beside it wasn't sought. Only the nearest neighbours are listed, so longer bonds may be left out.", "The remaining notes are on the crystal's structure and ground state.", "The ground state's two gaps alone don't show whether spin–orbit coupling has inverted the bands.", "Without spin–orbit coupling, the gap in r²SCAN+rVV10 of a compound of Pb, Bi or Po can be far wider than the real one, as it is in PbTe and Bi₂Te₃.", "With spin–orbit coupling a gap in r²SCAN+rVV10 is usually too narrow, unless the bands are inverted, so it needn't be nearer the real one than the gap without."], "caution": "Some of these results are doubtful; see the notes after them.", "values": {"host_band_gap_eV": 1.25, "stable_charges": [0], "transition_levels": []}, "structure": {"cell": {"a": 4.957, "b": 18.597, "c": 8.423}, "sites": [["Ba", "4a", 0, 0.033, 0], ["Ba", "4a", 0, 0.2022, 0.3171], ["Mg", "4a", 0, 0.4085, 0.145], ["Bi", "4a", 0, 0.1693, 0.7258], ["Sb", "4a", 0, 0.44, 0.7946]], "relaxed_in": "r²SCAN+rVV10", "starting_structure": "a calculated one from the Open Quantum Materials Database"}, "ground_state": {"method": "r²SCAN+rVV10", "program": "our DFT code", "energy_above_hull_meV_per_atom": 5, "magnetic_order": "none"}, "notes_on_the_results": {"notes": ["VASP then ran DD-RSH-CAM on one of the defect's structures and on the perfect cell, with the atoms held. Those are the states that were stable in r²SCAN or might become so, and the hybrid hasn't tested any other charge. The valence-band top is the perfect cell's highest level, moved by r²SCAN's step from its k-point to the true top, and the gap of 1.3 eV is DD-RSH-CAM's by our DFT code. These values leave out spin–orbit coupling, which narrows the ground state's gap by 0.30 eV. DD-RSH-CAM's share of exact exchange falls from 100% at short range to 11% at long range, which is the inverse of the crystal's electronic permittivity, and is half way between at 0.4 Å.", "The defect is neutral at every Fermi level, with no level found in the gap. No positive state was found to be stable in the gap. No negative state was found to be stable in the gap.", "Counting from the valence-band top, the study from r²SCAN+rVV10's energies, in HSE06's gap of 1.2 eV, has no level in the gap.", "At a charge of 0, it has 2 Mg at 3.07 to 3.15 Å and 6 Ba at 3.53 to 3.63 Å, where Sb had 2 Mg at 3.01 to 3.09 Å and 6 Ba at 3.48 to 3.63 Å.", "Another form of this crystal is 1 meV per atom lower, so this one may be unstable to a distortion that this supercell can't hold."], "on_the_method": {"known_error": "This sort of defect wasn't checked systematically, but donors' levels deeper than 0.1 eV were 0.4 eV from measured ones on average, and anion vacancies' 0.2 eV."}}, "run_times": {"this_property": ["Our DFT code, r²SCAN DFPT permittivity and Born charges with their ground state (10 atoms, 60 k-points, 225-point k-mesh for the density and further k-points of its own for the field's response): 76 s on 16 vCPUs (AMD EPYC).", "Our DFT code, RPA@r²SCAN dielectric matrix at one q-point with its ground state (10 atoms, 3 k-points, 1,620 empty bands, 150 eV screening cutoff): 76 s on 16 vCPUs (AMD EPYC).", "Our DFT code, DD-RSH-CAM single point (10 atoms, 48 k-points): 94 s on 32 vCPUs (AMD EPYC).", "Our DFT code, DD-RSH-CAM's screened stand-in single point with band energies (10 atoms, 48 k-points, bands at 2 k-points): 2.0 min on 32 vCPUs (AMD EPYC).", "Our DFT code, r²SCAN single point, 2 runs (10 atoms): 15 s (24 k-points) and 37 s (144 k-points) on 4 vCPUs (AMD EPYC).", "Our DFT code, r²SCAN single point with band energies, 2 runs (10 atoms, 24 k-points): 18 s (bands at 9 k-points) and 37 s (bands at 47 k-points) on 4 vCPUs (AMD EPYC).", "Our DFT code, HSE06 single point with band energies (10 atoms, 48 k-points, bands at 2 k-points): 1.8 min on 32 vCPUs (AMD EPYC).", "Our DFT code, r²SCAN single point with band energies (10 atoms, 48 k-points, bands at 4 k-points): 18 s on 4 vCPUs (AMD EPYC).", "Our DFT code, r²SCAN DFPT Γ-point phonons, permittivity and Born charges with their ground state (10 atoms, 60 k-points, 225-point k-mesh for the density and further k-points of its own for the field's response): 2.5 min on 16 vCPUs (AMD EPYC).", "pydefect, finite-size charge corrections, 13 runs: 1 to 3 s each on 4 vCPUs (AMD EPYC), summing to 22 s.", "Its runs, timed or not, include those on the perfect crystal, and the semilocal search for the defect's structures."]}}